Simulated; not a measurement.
{"formula": "EuIn2As2", "space_group": "P6_3/mmc", "property": "relaxed structure and ground state", "method": {"name": "r²SCAN", "program": "dft", "in_general": "The crystal is relaxed with density functional theory in a plane-wave PAW code, using r²SCAN, a meta-GGA functional, with spin. DFT starts from a learned potential's guess (PET-MAD or PET-OMat) where that lies near the starting structure, and from the starting structure too where the guess goes far. A few collinear magnetic orders are tried wherever a moment survives, and the relaxation keeps the starting symmetry unless such an order lowers it. All this is at 0 K, for perfectly ordered crystals, without zero-point energy, spin–orbit coupling, a Hubbard U or long-range dispersion forces.", "caveats": ["r²SCAN can make the volume of a compound of divalent Eu 5% too small. It also binds trivalent Eu too weakly, by about 0.6 eV for each Eu atom beyond its usual error, in our test against measurement."]}, "notes": ["r²SCAN can make the volume of a compound of divalent Eu 5% too small. It also binds trivalent Eu too weakly, by about 0.6 eV for each Eu atom beyond its usual error, in our test against measurement."], "caution": "Some of these results are doubtful; see the notes after them.", "structure": {"cell": {"a": 4.238, "c": 17.89}, "sites": [["Eu", "2a", 0, 0, 0], ["In", "4f", "1/3", "2/3", 0.1718], ["As", "4f", "1/3", "2/3", 0.6057]], "relaxed_in": "r²SCAN", "starting_structure": "a measured one from the Crystallography Open Database", "before_relaxation": {"space_group": "P6_3/mmc", "cell": {"a": 4.207, "c": 17.889}, "sites": [["Eu", "2a", 0, 0, 0], ["In", "4f", "1/3", "2/3", 0.1727], ["As", "4f", "1/3", "2/3", 0.6075]]}}, "values": {"volume_Å3_per_atom": 27.83, "density_g_per_cm3": 6.34, "formation_energy_eV_per_atom": -0.8, "cohesive_energy_eV_per_atom": 3.34, "band_gap_eV": 0.0, "magnetic_order": "ferromagnetic", "net_spin_moment_μB_per_formula_unit": 7.0, "largest_atomic_spin_moment_μB": 6.87}, "measured": ["Measured at 90 K: a = 4.207 Å and c = 17.889 Å (Goforth et al., Inorganic Chemistry, 2008; COD 4306483). The relaxed volume is 1.5% larger. In the measured cell, the relaxed fractional coordinates put every atom within 0.04 Å of its measured place."], "notes_on_the_results": {"notes": ["Relaxed EuIn₂As₂: space group P6_3/mmc, 10 atoms in the primitive cell, 27.83 Å³ per atom, 6.34 g/cm³", "Neighbours: Eu has 6 As at 3.09 Å [EuAs₆ octahedron, angles 87 to 93°]. In has 3 As at 2.72 Å and 1 In at 2.80 Å [InAs₃, with angles of 102°]. As has 3 In at 2.72 Å and 3 Eu at 3.09 Å. The shortest Eu–In distance is 3.93 Å.", "Formation energy: −0.800 eV per atom, from distorted bcc Eu (space group Cmme, antiferromagnetic in r²SCAN), tetragonal In (space group I4/mmm) and black As (space group Cmce, not its usual form).", "Magnetism: undecided, since the lowest states are too close to rank with confidence. One has opposed spins and no net moment, and the results here are for another, which is ferromagnetic, with a net moment of 7.00 μB per formula unit (μ₀M = 0.586 T). The moments within atomic spheres, whose radii are about 0.4 of each atom's shortest bond and so grow with it, are Eu 6.87 μB.", "This is the lowest state found from eight collinear starts. On the structure relaxed from parallel spins, rougher runs with fewer k-points give the states these energies in meV per Eu, by the share of Eu–Eu pairs that are opposed: parallel, 0; none at 4.24 Å and half at 8.94 Å, +0.8; none at 4.24 Å and all at 8.94 Å, +0.9; 2/3 at 4.24 Å and all at 8.94 Å, +9.8. With the full k-points, and relaxed only where that promised a gain, the best other state of short period lies 0.8 meV per Eu higher. An order that turns over less often, as with two layers up and two down, or unevenly, as with one spin in four, lies closer to parallel spins, at +0.7 meV per Eu with the full k-points, but isn't counted as the best other state. The list leaves out further states, from +10.0 up.", "Band gap (r²SCAN): none, as the valence and conduction bands overlap, by at least 0.38 eV. The density of states at the Fermi level, averaged over about 0.1 eV, is under 0.02 per eV per atom. But r²SCAN puts europium's filled 4f states too high, which often closes a gap, and makes what is said of the two spins unreliable. The electrons here nearly fill whole bands, so the real crystal may well be a semiconductor."], "on_the_method": {"caveats": ["The density of states at the Fermi level, averaged over about 0.1 eV, is under 0.02 per eV per atom. But r²SCAN puts europium's filled 4f states too high, which often closes a gap, and makes what is said of the two spins unreliable."]}}, "run_times": {"this_calculation": ["r²SCAN single point, 5 runs (10 atoms, spin-polarised): from 44 s (162 k-points, light settings) to 53 s (288 k-points, light settings) on 4 vCPUs (Intel Xeon), summing to 4.1 min.", "r²SCAN single point, 10 runs (spin-polarised): from 9 s (10 atoms, 432 k-points) to 2.2 min (40 atoms, 72 k-points, light settings) on 16 vCPUs, summing to 8.4 min.", "r²SCAN relaxation (10 atoms, 243 k-points, spin-polarised, 5 steps): 54 s on 16 vCPUs (Intel Xeon).", "r²SCAN single point with band energies, 4 runs (10 atoms, 576 k-points, spin-polarised): from 12 s (bands at 20 k-points) to 58 s (bands at 96 k-points) on 16 vCPUs, summing to 1.8 min.", "Together these used 3.2 vCPU-hours."]}}